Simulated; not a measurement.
{"formula": "La5Fe2", "space_group": "C2/c", "property": "Bader charges", "method": {"name": "r²SCAN, with Bader's analysis of the density", "program": "our DFT code", "known_error": "In our tests on over 100 crystals, our DFT code's and VASP's mean charges of an element differed by 0.01 e in the median, and by about 0.3 e at most, in perchlorates, where our DFT code's match a calculation with all the electrons."}, "notes": ["Sites are numbered by element in the order of the structure's list, and are given only where an element's atoms differ by 0.05 e or more.", "A Bader charge is not an oxidation state: in a salt it's usually smaller, and in an alloy it also counts how the atoms share the space.", "Our own script averages the atoms' charges, and gives any maximum of the density on a bond between two like atoms of a non-metal or metalloid to those atoms.", "Electrons between the atoms, as in an electride, count as an atom's unless the density has a maximum there.", "The remaining notes are on the crystal's structure and ground state.", "r²SCAN puts the magnetic metals Cr, Fe and Co too low in energy beside many of their compounds, so one that has been made can seem unstable, most of all where that element is among its competing phases.", "r²SCAN can give a metal moments that are too large, or that the real one lacks, and can choose the wrong order."], "structure": {"cell": {"a": 16.714, "b": 6.911, "c": 7.195, "beta": 94.39}, "sites": [["La", "4e", 0, 0.0842, 0.25], ["La", "8f", 0.092, 0.3721, 0.8913], ["La", "8f", 0.2171, 0.068, 0.3323], ["Fe", "8f", 0.1082, 0.2275, 0.5736]], "relaxed_in": "r²SCAN", "starting_structure": "a guess, made by putting other elements into another crystal's structure, and relaxing or resizing it with learned potentials"}, "values": {"mean_charges_e": {"La": 0.63, "Fe": -1.59}, "charges_of_unlike_sites_e": {"La1": 0.77, "La2": 0.62, "La3": 0.58}, "mean_basin_volumes_Å3": {"La": 30.3, "Fe": 27.8}}, "ground_state": {"method": "r²SCAN", "program": "our DFT code", "energy_above_hull_meV_per_atom": 183, "magnetic_order": "antiferromagnetic"}, "run_times": {"this_property": ["Our DFT code, r²SCAN single point with Bader charges (14 atoms, 216 k-points, spin-polarised): 5.2 min on 16 vCPUs (Intel Xeon)."]}}